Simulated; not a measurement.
{"formula": "RaMn3(PO4)3", "space_group": "Imma", "property": "magnetic ground state among collinear orders", "method": {"name": "r²SCAN+U (U = 1.7 eV on Mn)", "program": "dft", "known_error": "On oxides and halides with a U in our tests, it told rightly whether a magnet has a net moment or is an antiferromagnet in 158 of 184, missed measured ordered moments by 0.3 μB on average, and gave an order to 10 of 11 that really have none."}, "notes": ["The moments are spins alone, and a site's is that within a sphere whose radius is about 0.4 of its atom's shortest bond.", "A label such as Mn1 counts that element's sites, in the structure's order.", "The values with spin–orbit coupling rest on a further run, with no atom moved and the spins started along c. All the others leave it out.", "Nearly all the compounds of Ra from which the hull is built are copies of like elements' compounds, so a missing competing phase is likelier than usual.", "In our tests on oxides of divalent Mn or Ni, the gap in r²SCAN with a U was mostly too narrow, by up to 1.8 eV."], "caution": "Some of these results are doubtful; see the notes after them.", "values": {"magnetic_order": "ferromagnetic", "kind_of_order_is_decided_in_this_method": false, "net_moment_μB_per_formula_unit": 14.0, "magnetisation_T": 0.65, "site_moments_μB": {"Mn1": 3.62, "Mn2": 4.24, "O1": 0.04, "O2": 0.04}, "with_spin_orbit": {"sizes_of_spin_moments_μB": {"Mn": {"from": 3.61, "to": 4.24}}, "net_spin_moment_μB_per_formula_unit": 14.0}, "without_it_on_the_same_k_points": {"sizes_of_spin_moments_μB": {"Mn": {"from": 3.62, "to": 4.24}}, "net_spin_moment_μB_per_formula_unit": 14.0}, "list_of_orders": [{"order": "spins opposed in all of the Mn2–Mn2 pairs at 3.31 Å, none of the Mn1–Mn2 pairs at 3.63 Å and none of the Mn2–Mn2 pairs at 5.23 Å", "energy_meV_per_magnetic_atom": -0.6}, {"order": "parallel spins", "energy_meV_per_magnetic_atom": 0}, {"order": "spins opposed in none of the Mn2–Mn2 pairs at 3.31 Å, 1/4 of the Mn1–Mn2 pairs at 3.63 Å and half of the Mn2–Mn2 pairs at 5.23 Å", "energy_meV_per_magnetic_atom": 7.2}]}, "structure": {"cell": {"a": 10.454, "b": 14.042, "c": 6.791}, "sites": [["Ra", "4e", 0, 0.25, 0.3815], ["Mn", "4a", 0, 0, 0], ["Mn", "8g", 0.25, 0.6321, 0.25], ["P", "4e", 0, 0.25, 0.8935], ["P", "8g", 0.25, 0.0694, 0.25], ["O", "8h", 0, 0.1594, 0.0172], ["O", "8i", 0.1189, 0.25, 0.7555], ["O", "16j", 0.1378, 0.0025, 0.7989], ["O", "16j", 0.2142, 0.1288, 0.4286]], "relaxed_in": "r²SCAN+U (U = 1.7 eV on Mn)", "starting_structure": "a guess, made by putting other elements into another crystal's structure, with its cell estimated from like compounds, by learned potentials and a fit to DFT's volumes"}, "ground_state": {"method": "r²SCAN+U", "program": "dft", "energy_above_hull_meV_per_atom": 0}, "notes_on_the_results": {"notes": ["By their coarse meshes of k-points, the list's energies can be several meV off.", "The magnetic order is undecided, since the lowest states are too close to rank with confidence. One of them has opposed spins and no net moment, and the values are for another.", "No state is clearly lower than this one, of those found from 19 collinear starts. The list's distances and energies, per Mn, are from rougher runs with fewer k-points, on the structure relaxed from parallel spins. With the full k-points, and relaxed only where that promised a gain, the best other state lies 0.5 meV per Mn lower. That is so slight that parallel spins are shown by convention. The gap depends on the order: in r²SCAN+U and on the same k-points, another state, with opposed spins and no net moment, has a gap that is 0.10 eV wider. The list leaves out further states, from +7.5 up.", "The electrons with a U may settle in several states, and this is the lowest that a search found in this cell.", "The ground state's band edges weren't searched for again with spin–orbit coupling, so its gap with that may be too wide."]}}